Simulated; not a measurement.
{"formula": "Ca5CoO6", "space_group": "C2/m", "property": "surface energy and band edges", "of": {"face": "(1 1 1)", "termination": "Ca2O2, with CaCoO2 at 1.06 Å beneath it as cut"}, "method": {"name": "r²SCAN+U (U = 2.3 eV on Co) on a slab, with HSE06 for the band edges that are marked so", "program": "dft", "known_error": "Magnets with a gap are untested, and on ten faces of other crystals ionisation energies were on average 0.8 eV too low in r²SCAN and 0.4 eV off in HSE06, and up to 1.7 and 1.1 too low. No slab in those tests had a U."}, "notes": ["The slab was started in the crystal's magnetic order, and no other was tried at the face.", "The band edges are the crystal's own, and leave out the face's states in the gap.", "The moments are sizes, for each element's outermost atoms, however deep those lie. Each is within a sphere whose radius is about 0.4 of its atom's shortest bond, so a change in that bond at the face changes the value by that alone.", "The cut breaks 20.2 Ca–O (2.33 to 2.44 Å) and 4.0 Co–O (2.29 Å) bonds per nm², for the two new faces together.", "The slab is bare and stoichiometric. A learned potential (PET-OMat) chose its cut and starting positions, from which r²SCAN+U relaxed it, with its middle held. A reconstruction may have been missed.", "The remaining notes are on the crystal's structure and ground state.", "In our tests on oxides, the gap in r²SCAN with a U missed measured ones by 0.5 eV on average, and was about as often too wide as too narrow.", "r²SCAN+U can choose the wrong magnetic order, or give one to a crystal that really has none."], "caution": "Some of these results are doubtful; see the notes after them.", "structure": {"cell": {"a": 5.76, "b": 10.001, "c": 5.757, "beta": 109.44}, "sites": [["Ca", "2a", 0, 0, 0], ["Ca", "4g", 0, 0.3361, 0], ["Ca", "4h", 0, 0.1675, 0.5], ["Co", "2d", 0, 0.5, 0.5], ["O", "4i", 0.2593, 0, 0.7417], ["O", "8j", 0.2434, 0.3385, 0.7457]], "relaxed_in": "r²SCAN+U (U = 2.3 eV on Co)", "starting_structure": "a calculated one from the Alexandria database", "slab": {"atoms": 72, "thickness_A": 18.9, "surface_cell": {"a": 5.77, "b": 8.8, "gamma": 102.7}}}, "values": {"surface_energy_J_per_m2": 1.11, "ionisation_energy_eV": 4.08, "electron_affinity_eV": 0.87, "ionisation_energy_hse06_eV": 4.5, "electron_affinity_hse06_eV": 0.24, "gap_at_face_eV": 2.7, "filled_surface_states_above_valence_top_eV": 0.51, "tensile_surface_stress_averaged_over_directions_N_per_m": 0.9, "outer_atoms_move_out_from_slab_middle_A": {"O": -0.09, "Ca": 0.03}, "moment_within_spheres_of_topmost_atoms_μB": {"Co": 2.5}, "their_moment_within_spheres_in_the_crystal_μB": {"Co": 2.67}}, "ground_state": {"method": "r²SCAN+U", "program": "dft", "energy_above_hull_meV_per_atom": 39, "magnetic_order": "ferromagnetic", "kind_of_order_is_decided_in_this_method": false}, "notes_on_the_results": {"notes": ["In HSE06 the crystal and the slab may have their open shells in different states, so its band edges are less sure.", "In the slab's middle, the orbitals that have a U started from the crystal's own filling. Near its faces they went on from a thinner slab's, which had started from that too. The free atoms were slightly shaken. Some or all of the outer Co ions ended in another filling than the crystal's. The outer ions' other fillings weren't searched, and one may lie lower.", "The remaining notes are on the crystal's structure and ground state.", "The magnetic order is undecided, since the lowest states are too close to rank with confidence.", "The gap depends on the order: in r²SCAN+U and on the same k-points, another state, with opposed spins and no net moment, has a gap that is 0.14 eV wider."]}, "run_times": {"this_property": ["The learned potential PET-OMat, first guess at the structure, which DFT may not use (12 atoms): 7 s on 4 vCPUs (Intel Xeon).", "The learned potential PET-OMat, screening and relaxations of candidate slabs, 3 runs (at most 96 atoms): from 34 s (1 face) to 5.3 min (17 faces) on 16 vCPUs (AMD EPYC), summing to 6.5 min.", "r²SCAN+U relaxation in a fixed cell, 9 runs (spin-polarised): from 23 s (12 atoms, 88 k-points, 4 steps) to 9.8 min (96 atoms, 6 k-points, cell with vacuum, 5 steps) on 16 vCPUs (Intel Xeon), summing to 44 min.", "r²SCAN+U single point, 3 runs (12 atoms, spin-polarised): from 34 s (96 k-points) to 52 s (88 k-points) on 4 vCPUs (Intel Xeon), summing to 2.0 min.", "r²SCAN+U single point, 9 runs (spin-polarised, cell with vacuum): from 45 s (60 atoms, 4 k-points) to 4.2 min (48 atoms, 12 k-points) on 16 vCPUs (Intel Xeon), summing to 24 min.", "r²SCAN+U single point with band energies, 3 runs (spin-polarised, cell with vacuum): from 4.0 min (96 atoms, 8 k-points, bands at 17 k-points) to 12 min (72 atoms, 12 k-points, bands at 29 k-points) on 16 vCPUs, summing to 25 min.", "r²SCAN+U single point with band energies, 2 runs (12 atoms, bands at 1 k-point, spin-polarised): 16 s (36 k-points) and 19 s (48 k-points) on 4 vCPUs (Intel Xeon).", "HSE06 single point with band energies (12 atoms, 36 k-points, bands at 6 k-points, spin-polarised): 58 s on 16 vCPUs (Intel Xeon).", "HSE06 single point, 3 runs (spin-polarised, cell with vacuum): from 2.9 h (60 atoms, 4 k-points) to 4.7 h (48 atoms, 6 k-points) on 16 vCPUs (Intel Xeon), summing to 12 h.", "Together these used 216 vCPU-hours.", "These runs were for 3 cuts of its faces together."]}}